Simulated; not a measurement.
{"formula": "KAg2MnCl6", "space_group": "P1", "property": "orbital make-up of the electronic states", "method": {"name": "r²SCAN+U+rVV10 (U = 1.7 eV on Mn), with Löwdin's projections of the states", "program": "our DFT code", "known_error": "In our tests on eleven compounds of Cr to Ni, VASP's U, which acts on other orbitals than our DFT code's, gave the d states 1 to 9 points more of the valence edge, in one made the lowest empty state another band's, and moved the d states' centre up by up to 0.4 eV and the anion's p down by up to 0.6 in the five where those were compared, while another choice of orbitals often changes a share by 10 to 60% of itself."}, "notes": ["Our DFT code projects the states on free atoms' orbitals, made orthogonal by Löwdin's method, and our own script averages over energy, so counts and shares are approximate.", "A shell's centre is the mean energy of the middle 80% of its filled states, over all its element's atoms, and its marks are the means around their 10% and 90% points. Its count includes its share of the bonds, so a formally empty shell has one too.", "Energies are from the Fermi level, and states are counted down to −12 eV, or −17 for K 3p and Cl 3p. A shell may have gaps between its marks, so its centre is a mean and needn't be a level. Weight in a distant band can pull a mark far out, and the centre too.", "The U lowers the filled states of the shell that it acts on and raises the empty ones, so these figures depend on its size.", "Densities of states are of both spins, and are converged to about 5%, except beside narrow peaks and in dips. Those at the Fermi level are averaged over about 0.1 eV, so beside a steep edge they take in its tail.", "The empty d shell of K isn't projected on, though those of Ca, Sr and Ba are. So the other atoms' figures take in part of that weight, and can read up to about a fifth higher than they would beside one of those three.", "The rest of the states lies in shells that aren't named, such as most elements' outer s, or in no orbital, as between the atoms. Most metals' empty p shells aren't projected on, so their neighbours' counts and shares take in part of that weight.", "The remaining notes are on the crystal's structure and ground state.", "r²SCAN+U+rVV10 can choose the wrong magnetic order, or give one to a crystal that really has none."], "caution": "The crystal's structure or ground state is in some doubt; see the notes after the results.", "values": {"filled_shells": {"K 3p": {"electrons_per_atom": 6.0, "centre_eV": -12.39, "lower_mark_eV": -12.4, "upper_mark_eV": -12.3}, "Ag 4d": {"electrons_per_atom": 9.7, "centre_eV": -2.84, "lower_mark_eV": -4.5, "upper_mark_eV": -1.2}, "Mn 3d": {"electrons_per_atom": 5.2, "centre_eV": -3.31, "lower_mark_eV": -4.6, "upper_mark_eV": -1.2}, "Cl 3p": {"electrons_per_atom": 5.6, "centre_eV": -2.82, "lower_mark_eV": -4.7, "upper_mark_eV": -1.1}}, "states_at_the_fermi_level_per_eV_per_atom": 0.19, "mean_states_per_eV_per_atom_in_ranges_from_the_fermi_level": {"−1.5 to 0 eV": 0.58, "−0.3 to 0 eV": 0.31, "0 to 0.3 eV": 0.32, "0 to 1.5 eV": 0.066}, "shares_at_the_fermi_level_percent": {"Cl 3p": 57, "Ag 4d": 39, "Mn 3d": 2, "the rest": 2}, "states_at_the_fermi_level_per_eV_per_atom_of_its_element": {"Ag 4d": 0.37, "Mn 3d": 0.038, "Cl 3p": 0.18}}, "structure": {"cell": {"a": 6.709, "b": 7.298, "c": 6.657, "alpha": 90.21, "beta": 118.21, "gamma": 117.71}, "sites": [["K", "1a", 0, 0, 0], ["Ag", "1a", 0.3959, 0.5905, 0.1948], ["Ag", "1a", 0.4242, 0.1383, 0.7014], ["Mn", "1a", 0.0374, 0.5678, 0.5155], ["Cl", "1a", 0.2281, 0.3648, 0.4376], ["Cl", "1a", 0.3062, 0.8373, 0.3587], ["Cl", "1a", 0.4607, 0.8203, 0.9214], ["Cl", "1a", 0.5815, 0.3685, 0.1224], ["Cl", "1a", 0.9272, 0.8533, 0.5395], ["Cl", "1a", 0.8872, 0.3533, 0.7623]], "relaxed_in": "r²SCAN+U+rVV10 (U = 1.7 eV on Mn)", "starting_structure": "a calculated one from the Alexandria database"}, "ground_state": {"method": "r²SCAN+U+rVV10", "program": "our DFT code", "energy_above_hull_meV_per_atom": 45, "magnetic_order": "ferrimagnetic"}, "notes_on_the_results": {"notes": ["Within 1.5 eV of the Fermi level the density of states, per eV and atom and averaged over about 0.1 eV, is highest (0.99) at the lower end of that range. Within 1.5 eV of the Fermi level it is lowest (0.000) at the upper end of that range.", "The remaining notes are on the crystal's structure and ground state.", "The crystal's relaxation moved far from the starting structure.", "The electrons with a U may settle in several states, and this is the lowest that a search found in this cell.", "The crystal comes out as a metal with its U, which suits insulators: a U favours moments, and an order of charges or orbitals that would open a gap can be missed."]}, "run_times": {"this_property": ["Our DFT code, r²SCAN+U+rVV10 single point with density of states (10 atoms, 294 k-points, 1,584-point k-mesh for the density of states, spin-polarised): 6.5 min on 16 vCPUs (Intel Xeon)."]}}